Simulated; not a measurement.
{"property": "XPS core-level shifts at a defect", "host": "wurtzite AlN", "formula": "AlN", "space_group": "P6_3mc", "defect": "Si on a site of Al next to a vacancy of Al", "symbol": "Si_Al–v_Al(-2)", "charge": -2, "series": ["Core-level shifts of Si in wurtzite AlN", "Core-level shifts of the host's atoms around a guest on a site of Al next to a vacancy of Al in wurtzite AlN"], "method": "Every value is calculated by DFT, and not measured, in the plane-wave PAW program VASP 6.6.1. The cell has 160 sites, on a lattice from r²SCAN in our DFT code, with one mean-value k-point, a cutoff of 410 eV and the PAW files Al_GW, N and Si_GW. The start is the lowest state of this charge in an earlier search of many sites, shapes and spins, in r²SCAN and HSE06. Its relaxation is in the meta-GGA r²SCAN, as a closed shell. That state's bonds, charges and core levels are used to choose at most three atoms, within 5.5 Å of the defect. On that structure, r²SCAN, the screened hybrid HSE06 and the GGA PBEsol give each one's binding energy as the difference of two total energies (ΔSCF), without and with a whole core hole. Its electron leaves the cell, the valence electrons relax, and the atoms and the other core electrons are held. The hole has no spin, and there is no spin–orbit coupling. Such an energy holds a constant of the PAW file, so only its shift is given, from a reference in the same supercell. Our own code aligns each cell with the perfect one by its far atoms' core levels, and takes out the potential of a charged defect's images, as Kumagai and Oba's point charges (Phys. Rev. B 89, 195205) in the crystal's calculated static permittivity. Bader charges are from critic2, with the smooth valence density summed in the whole density's basins, so they can differ from all-electron ones. The warm-ups start from neutral atoms' density, which in a charged cell draws a harmless warning from VASP's mixer (BRMIX).", "definitions": "A positive shift is to a higher binding energy. It's that between two peaks of one sample, with one Fermi level, in the limit of few defects. A defect that moves the Fermi level also moves all the peaks together, which isn't counted. A charged defect's own potential is counted, with no screening by free carriers or by a nearby defect of the other sign. The initial-state part is from the Kohn–Sham core level in the ground state, and the screening part is the rest, which is negative where the electrons screen the hole better than at the reference. The final state is the one that an SCF with a closed shell reached, and there are no satellites, widths or intensities. Few atoms lie beside a dilute defect, so a shift doesn't show that its peak could be seen. A small v is a vacancy.", "lab_check": "This method missed its lab check, whose mark was a mean miss of 25%. On 36 shifts of a host's atom with one or two known bonds changed, r²SCAN's mean miss was 0.63 eV, or 56% of the measured shifts' mean size (59% in HSE06 and 52% in PBEsol). Of the 34 that were measured at 0.3 eV or more, it gave 33 the right sign and 1 almost no shift, but it gave the smaller shift of Si–H in silicon the wrong sign. All are lines of O, C, Si, Ge or As, so no metal's line was checked, and none was measured at a lone defect in a bulk crystal. They are of the same bond at a surface, at an interface or in a film, where its strain, screening and charge differ. Our shift was too large in 13 of the 14 where our defect was charged (mostly O–H), and too small in 15 of the 22 where it was neutral. On 6 shifts between two forms of a guest, mostly in heavily doped or implanted samples, r²SCAN's mean miss was 2.55 eV (89%), with every sign right. Most of that miss is from two shifts in SiO₂ between forms of opposite charge, which it made about 2.5 times too large.", "known_error": "In our tests in r²SCAN, a cell about twice as large moved 35 shifts at 16 charged defects by a mean 0.02 eV (1.5% of their mean size) and at most 0.08, and 12 shifts at 6 neutral ones by a mean 0.04 eV (6%) and at most 0.15, at a deep defect in silicon. A cutoff of 600 eV with harder PAW files for the light elements moved 20 shifts by a mean 0.01 eV (0.7%). Like atoms' core levels in the perfect cells differ by up to 0.04 eV, and mostly by under 0.01, so a shift of under 0.1 eV means little. Searching 61 defects again, with three times the random moves, found a lower state at 7 of their 183 stable charges (4%).", "notes": ["In our tests on a few gas molecules, the frozen core of this PAW file for Si made Si 2p shifts about 10% larger than all-electron ΔSCF's in PySCF with bonds to F or Cl, and about 20% with bonds to O."], "lines": [{"line": "Si 2p", "atom": "Si1", "which": "the defect's own Si", "neighbours_in_r²SCAN": "4 N at 1.68 to 1.81 Å", "Bader_charge_in_r²SCAN_e": 3.02, "against": "the line of Si_Al(+1) in the same crystal", "shift_eV": {"r²SCAN": -1.77, "HSE06": -1.77, "PBEsol": -1.72}, "agreement_between_methods": "The three methods agree on the sign. They span 0.05 eV, or 3% of their mean size.", "parts_in_r²SCAN_eV": {"initial_state": -1.78, "screening": 0.01}, "alignment_and_images_included_in_r²SCAN_eV": -1.3, "reference_sites_in_r²SCAN": [{"neighbours": "4 N at 1.78 Å", "Bader_charge_e": 3.02}]}, {"line": "N 1s", "atom": "N2", "which": "the N whose bonds the defect changes most, or one of several such, which is on or near a site of its own, 1.7 Å from the nearest part of the defect", "neighbours_in_r²SCAN": "1 Si at 1.68 Å and 2 Al at 1.83 to 1.84 Å", "Bader_charge_in_r²SCAN_e": -2.31, "against": "the line of N in the perfect crystal", "shift_eV": {"r²SCAN": -1.59, "HSE06": -1.61, "PBEsol": -1.54}, "agreement_between_methods": "The three methods agree on the sign. They span 0.07 eV, or 4% of their mean size.", "parts_in_r²SCAN_eV": {"initial_state": -1.61, "screening": 0.02}, "alignment_and_images_included_in_r²SCAN_eV": -0.88, "reference_sites_in_r²SCAN": [{"neighbours": "4 Al at 1.89 to 1.90 Å", "Bader_charge_e": -2.4}]}, {"line": "N 1s", "atom": "N6", "which": "of the N at and around the defect, the one with the largest initial-state shift, which is on or near a site of its own, 2.1 Å from the nearest part of the defect", "neighbours_in_r²SCAN": "3 Al at 1.78 to 1.80 Å", "Bader_charge_in_r²SCAN_e": -2.32, "against": "the line of N in the perfect crystal", "shift_eV": {"r²SCAN": -2.64, "HSE06": -2.67, "PBEsol": -2.53}, "agreement_between_methods": "The three methods agree on the sign. They span 0.14 eV, or 5% of their mean size.", "parts_in_r²SCAN_eV": {"initial_state": -2.56, "screening": -0.08}, "alignment_and_images_included_in_r²SCAN_eV": -0.85, "reference_sites_in_r²SCAN": [{"neighbours": "4 Al at 1.89 to 1.90 Å", "Bader_charge_e": -2.4}]}], "structure_in_r²SCAN": {"shape": "One Si lies on a 4-fold site of Al, with 4 N at 1.68 to 1.81 Å. A 4-fold site of Al is empty, 3.11 Å from the Si.", "largest_force_eV_per_Å": 0.03, "nearest_and_most_shifted_atoms": {"columns": "atom, x, y and z (Å from the defect's middle), Bader charge (e), and initial-state shift (eV; Al 2p, N 1s and Si 2p) from its own site in the perfect crystal, or for one of the defect's own atoms from its reference", "rows": ["Si1 -0.789 1.339 -0.003 +3.02 -1.78", "N2 -0.947 -0.221 -0.604 -2.31 -1.61", "N3 0.682 2.212 -0.555 -2.39 -0.08", "N4 -0.775 1.373 1.797 -2.39 -0.09", "N5 -2.250 2.258 -0.546 -2.39 -0.14", "N6 2.507 -0.351 -0.629 -2.32 -2.56", "N7 0.788 -3.335 -0.630 -2.32 -2.56", "N8 0.790 -1.340 2.333 -2.34 -2.17", "Al9 -0.743 -0.433 -2.424 +2.40 -0.96", "Al10 2.335 -0.454 -2.414 +2.39 -1.34", "Al11 0.791 -3.124 -2.415 +2.39 -1.34", "Al12 -2.295 2.238 -2.489 +2.40 -0.45", "Al13 -2.288 -1.312 0.005 +2.40 -0.97", "Al14 -0.758 -0.457 2.475 +2.40 -1.00", "Al15 2.336 1.298 0.005 +2.39 -1.14", "Al16 2.343 -0.449 2.482 +2.40 -1.18", "Al17 3.864 -1.330 -0.001 +2.40 -1.38", "Al18 2.317 -4.011 -0.001 +2.40 -1.36", "Al19 -0.734 -4.016 0.001 +2.40 -1.38"]}, "references": {"Si_Al(+1)": "One Si lies on a 4-fold site of Al, with 4 N at 1.78 Å."}, "primitive_cell_Å": ["3.1071 0.0000 0.0000", "-1.5536 2.6908 0.0000", "0.0000 0.0000 4.9789"], "supercell_matrix": [[-4, 0, 0], [1, -2, 2], [2, 5, 0]], "nearest_image_Å": 12.4}, "run_times": ["r²SCAN relaxation in VASP, with core levels and a triplet's single point, 2 runs (159 to 160 atoms): 323 to 998 s each on 16 vCPUs (AMD EPYC).", "r²SCAN relaxation of the perfect cell in VASP, with core levels (160 atoms): 205 s on 16 vCPUs (AMD EPYC).", "r²SCAN single point in VASP, and its Bader charges in critic2, 3 runs (159 to 160 atoms): 228 to 245 s each on 16 vCPUs (AMD EPYC, Intel Xeon).", "r²SCAN single points without a core hole and with each, in VASP, from a semilocal warm-up, 3 runs (159 to 160 atoms): 305 to 655 s each on 16 vCPUs (AMD EPYC, Intel Xeon).", "HSE06 single point without a core hole, in VASP, from a semilocal warm-up, 3 runs (159 to 160 atoms): 424 to 638 s each on 16 vCPUs (AMD EPYC, Intel Xeon).", "HSE06 single point with a core hole, in VASP, from a semilocal warm-up, 5 runs (159 to 160 atoms): 400 to 685 s each on 16 vCPUs (AMD EPYC).", "PBEsol single points without a core hole and with each, in VASP, from a semilocal warm-up, 3 runs (159 to 160 atoms): 100 to 227 s each on 16 vCPUs (AMD EPYC, Intel Xeon).", "PBEsol single point without a core hole, in VASP, from a semilocal warm-up (160 atoms): 59 s on 16 vCPUs (Intel Xeon)."]}